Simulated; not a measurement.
{"formula": "Sr2CoRuSi2", "space_group": "P-4m2", "property": "one free layer's structure and bands, and the energy to peel it off the crystal", "method": {"name": "r²SCAN+rVV10", "program": "dft", "known_error": "In our tests its exfoliation energies lay within the wide scatter of measurements for three crystals and 35% under the one measurement for a fourth, and of gapless layers only graphene has been compared, whose work function it put 0.3 eV too low."}, "notes": ["The layer's values leave out spin–orbit coupling.", "The layer was relaxed with about 14 Å of vacuum between its images, keeping its symmetry, and wasn't tested for distortions or unstable vibrations. Its cell is converged to about 0.3% by its stress, with any steps made between relaxations in fixed cells.", "The space group and the ground state are the bulk crystal's, as are the sizes of the errors in the later notes, though their warnings about the method hold for the layer too.", "The remaining notes are on the crystal's structure and ground state.", "r²SCAN puts the magnetic metals Cr, Fe and Co too low in energy beside many of their compounds, so one that has been made can seem unstable, most of all where that element is among its competing phases."], "caution": "Some of these results are doubtful; see the notes after them.", "structure": {"free_layer": {"layer_group_in_its_standard_setting": "p-4m2", "cell": {"a": 4.06, "b": 4.06, "gamma": 90.0}, "columns": ["element", "x", "y", "height_Å"], "atoms": [["Sr", 0.5, 0.0, -2.534], ["Sr", 0.0, 0.5, 2.534], ["Co", 0.0, 0.0, 0.0], ["Ru", 0.5, 0.5, 0.0], ["Si", 0.0, 0.5, -1.116], ["Si", 0.5, 0.0, 1.116]], "relaxed_in": "r²SCAN+rVV10"}, "bulk_crystal": {"cell": {"a": 4.072, "c": 8.551}, "sites": [["Sr", "2g", 0, 0.5, 0.2996], ["Co", "1a", 0, 0, 0], ["Ru", "1b", 0.5, 0.5, 0], ["Si", "2g", 0, 0.5, 0.8715]], "relaxed_in": "r²SCAN+rVV10", "starting_structure": "a calculated one from the Open Quantum Materials Database"}}, "values": {"exfoliation_energy_meV_per_Å2": 47.1, "exfoliation_energy_meV_per_atom": 130, "layer_band_gap_eV": 0.0, "layer_states_at_fermi_level_per_eV_per_atom": 0.6, "layer_work_function_eV": 2.82, "layer_magnetic_order": "none", "layer_thickness_between_outermost_nuclei_Å": 5.07, "layer_strain_when_freed_percent": -0.3, "layer_spacing_in_the_crystal_Å": 8.55, "shortest_contact_between_layers_Å": 4.48}, "ground_state": {"method": "r²SCAN+rVV10", "program": "dft", "energy_above_hull_meV_per_atom": 21, "magnetic_order": "ferromagnetic", "kind_of_order_is_decided_in_this_method": false}, "notes_on_the_results": {"notes": ["Those differ slightly, which adds to the error of any difference between the runs, and can by itself fail a check.", "The crystal's moments died in the free layer, and its values are without them. A run can lose moments even where they would lower its energy, so the layer may still be magnetic.", "The shortest contact between the crystal's layers is Sr–Sr, which may be partly a chemical bond, unlike those in the van der Waals crystals of our tests.", "The remaining notes are on the crystal's structure and ground state.", "The magnetic order is undecided, since no order with opposed spins was tried. DFT often gives a metal weak moments that the real one lacks, so this one's may not be real."]}, "run_times": {"this_property": ["r²SCAN+rVV10 single point, 2 runs (6 atoms, 1,568 k-points, spin-polarised): 20 to 72 s each on 16 vCPUs (AMD EPYC).", "r²SCAN+rVV10 single point, 5 runs (6 atoms, 196 k-points, cell with vacuum): from 24 s to 2.6 min (spin-polarised) on 4 vCPUs (AMD EPYC), summing to 9.4 min.", "r²SCAN+rVV10 relaxation in a fixed cell, 3 runs (6 atoms, 196 k-points, cell with vacuum): from 25 s (3 steps) to 30 s (4 steps) on 16 vCPUs (AMD EPYC), summing to 85 s.", "r²SCAN+rVV10 single point with band energies (6 atoms, 196 k-points, bands at 96 k-points, cell with vacuum): 19 s on 16 vCPUs (AMD EPYC).", "Together these used 90 vCPU-minutes."]}}